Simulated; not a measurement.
{"formula": "Dy2(CO3)3", "space_group": "I2_13", "property": "band gap", "method": {"name": "HSE06, without phonons or spin–orbit coupling", "program": "our DFT code"}, "notes": ["HSE06's band edges were sought on its k-mesh, at points where the ground state's bands lie at or near their edges, and where its own levels pointed to a narrower gap. So a place that symmetry doesn't fix is usually taken from those bands, and is only rough.", "Real 4f levels can lie within the gap, and absorb light below it.", "Coordinates of k are in the reciprocal axes of the conventional cell.", "The remaining notes are on the crystal's structure and ground state.", "Dy is calculated as trivalent, with its 4f electrons held in the core, so their moment and levels are left out. Its PAW file is pslibrary's, regenerated with an added f projector that was set by agreement with VASP."], "structure": {"cell": {"a": 9.097}, "sites": [["Dy", "8a", 0.0281, 0.0281, 0.0281], ["C", "12b", 0.3373, 0, 0.25], ["O", "12b", 0.4784, 0, 0.25], ["O", "24c", -0.0029, 0.1275, 0.2693]], "relaxed_in": "r²SCAN", "starting_structure": "a guess, made by putting other elements into another crystal's structure, and relaxing or resizing it with learned potentials"}, "values": {"band_gap_eV": 7.77, "gap_type": "indirect", "valence_top_at": "H", "conduction_bottom_at": "near k = (0.33, 0, 0)", "least_direct_gap_eV": 7.86, "least_direct_gap_at": "near k = (0.56, 0, 0)"}, "ground_state": {"method": "r²SCAN", "program": "our DFT code", "energy_above_hull_meV_per_atom": 0, "band_gap_eV": 6.51, "magnetic_order_without_4f_moments": "none"}, "notes_on_the_results": {"on_the_method": {"known_error": "In our tests on 19 crystals other than halides to which it gave over 6 eV, HSE06 missed the measured gap, mostly an edge of absorption, by 0.65 eV on average, and was usually too narrow."}}, "run_times": {"this_property": ["Our DFT code, HSE06 single point with band energies (28 atoms, 3×3×3 k-mesh, bands at 5 k-points): 3.1 min on 16 vCPUs (Intel Xeon)."]}}